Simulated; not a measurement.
{"formula": "Sr2Pt4CuP3", "space_group": "P-4m2", "property": "Bader charges", "method": {"name": "r²SCAN, with Bader's analysis of the density", "program": "our DFT code", "known_error": "In our tests on over 100 crystals, our DFT code's and VASP's mean charges of an element differed by 0.01 e in the median, and by about 0.3 e at most, in perchlorates, where our DFT code's match a calculation with all the electrons."}, "notes": ["Sites are numbered by element in the order of the structure's list, and are given only where an element's atoms differ by 0.05 e or more.", "A Bader charge is not an oxidation state: in a salt it's usually smaller, and in an alloy it also counts how the atoms share the space.", "Our own script averages the atoms' charges, and gives any maximum of the density on a bond between two like atoms of a non-metal or metalloid to those atoms.", "Electrons between the atoms, as in an electride, count as an atom's unless the density has a maximum there.", "The values leave out spin–orbit coupling."], "values": {"mean_charges_e": {"Sr": 1.42, "Pt": -0.62, "Cu": 0.19, "P": -0.18}, "charges_of_unlike_sites_e": {"Pt1": -0.46, "Pt2": -0.47, "Pt3": -0.78, "P1": -0.28, "P2": -0.13}, "mean_basin_volumes_Å3": {"Sr": 16.6, "Pt": 21.2, "Cu": 12.7, "P": 16.3}}, "structure": {"cell": {"a": 4.315, "c": 9.626}, "sites": [["Sr", "2g", 0, 0.5, 0.2564], ["Pt", "1a", 0, 0, 0], ["Pt", "1b", 0.5, 0.5, 0], ["Pt", "2g", 0, 0.5, 0.6255], ["Cu", "1c", 0.5, 0.5, 0.5], ["P", "1d", 0, 0, 0.5], ["P", "2g", 0, 0.5, 0.8713]], "relaxed_in": "r²SCAN", "starting_structure": "a calculated one from the Alexandria database"}, "ground_state": {"method": "r²SCAN", "program": "our DFT code", "energy_above_hull_meV_per_atom": 108, "magnetic_order": "none"}, "run_times": {"this_property": ["Our DFT code, r²SCAN single point with Bader charges (10 atoms, 486 k-points): 46 s on 4 vCPUs (AMD EPYC)."]}}